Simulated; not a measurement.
{"formula": "SrN", "space_group": "C2/m", "property": "dielectric response", "method": {"name": "r²SCAN finite displacements for the vibrations and the Born charges, by forces and Berry phases, and HSE06 perturbation theory for the electronic permittivity, at 0 K, in its magnetic order and averaged over that order's domains", "program": "dft", "known_error": "In our tests of this method on magnetic insulators in which HSE06 gave a value, most of them with a U, the electronic permittivity was typically 5% from the measured one (12 crystals, whose mean errors reached 10%), and the static one typically 7% (15, many measured at room temperature, whose mean errors reached 21%)."}, "notes": ["Perturbation theory here doesn't take r²SCAN with spin, so the electronic permittivity is HSE06's, on the same structure.", "The indices and the reflectance, at normal incidence, hold well below the gap and above the vibrations, and the polarisability is by Clausius and Mossotti's relation. A single permittivity is a mean over directions, and the single index and the reflectance follow from the mean electronic permittivity. The principal indices are listed lowest first, and the birefringence is their spread.", "Tensors have x along a and y in the plane of a and b, and a Born tensor is that of the atom at its site's listed position, with a row for each direction of the field. An element's sites are numbered in the structure's order.", "The listed frequencies are harmonic, at Γ and transverse, with each degenerate set given once. Stability away from Γ wasn't calculated.", "The remaining notes are on the crystal's structure and ground state.", "r²SCAN can choose the wrong magnetic order, or give one to a crystal that really has none."], "caution": "Some of these results are doubtful; see the notes after them.", "values": {"static_permittivity": 13.8, "electronic_permittivity": 6.75, "ionic_permittivity": 7.07, "refractive_index": 2.6, "principal_refractive_indices": [2.283, 2.688, 2.798], "birefringence": 0.515, "reflectance_below_the_gap": 0.197, "electronic_polarisability_Å3_per_formula_unit": 6.71, "static_permittivity_tensor": [[9.87, 0, -0.35], [0, 17.2, 0], [-0.35, 0, 14.3]], "electronic_permittivity_tensor": [[5.32, 0, -0.52], [0, 7.22, 0], [-0.52, 0, 7.72]], "born_charges_e": [{"site": "Sr1", "mean": 1.97, "tensor": [[2.18, 0, -0.32], [0, 2.3, 0], [-0.16, 0, 1.42]]}, {"site": "Sr2", "mean": 2.18, "tensor": [[1.56, 0, 0.33], [0, 2.4, 0], [0.47, 0, 2.59]]}, {"site": "N1", "mean": -2.87, "tensor": [[-2.19, 0, 0.04], [0, -3.52, 0], [0.2, 0, -2.9]]}, {"site": "N2", "mean": -1.28, "tensor": [[-1.56, 0, -0.05], [0, -1.17, 0], [-0.51, 0, -1.11]]}], "infrared_active_frequencies_cm-1": [100, 118, 178, 180, 202, 268, 273, 276, 409], "permittivity_that_each_adds": [0.02, 0.03, 0.06, 0.93, 0.67, 2.11, 0.57, 2.39, 0.28], "other_optical_frequencies_cm-1": [105, 107, 114, 122, 175, 194, 274, 279, 306, 310, 420, 1484], "highest_polar_longitudinal_frequency_cm-1": 450}, "structure": {"cell": {"a": 13.495, "b": 3.79, "c": 6.704, "beta": 94.39}, "sites": [["Sr", "4i", 0.144, 0, 0.4114], ["Sr", "4i", 0.3459, 0, 0.1121], ["N", "4i", 0.2545, 0, 0.7515], ["N", "4i", 0.4781, 0, 0.4156]], "relaxed_in": "r²SCAN", "starting_structure": "a measured one from the Crystallography Open Database"}, "ground_state": {"method": "r²SCAN", "program": "dft", "energy_above_hull_meV_per_atom": 0, "magnetic_order": "antiferromagnetic"}, "notes_on_the_results": {"notes": ["Of the 7.07 that the ions add to the mean permittivity, 2.39 comes from the vibration at 276 cm⁻¹ (kinetic energy 93% N), 2.11 from that at 268 cm⁻¹ (86% N and 14% Sr) and 0.93 from that at 180 cm⁻¹ (88% N and 12% Sr). The polar vibrations' mean frequency, weighted by what each adds and taken over inverse squares, is 245 cm⁻¹.", "The lowest optical vibration's kinetic energy is 95% Sr, and the highest one's 100% N.", "Where the gap without exact exchange is narrow or closed, as it is here, HSE06's electronic permittivity can be far off.", "Whether it has a gap depends on its magnetic state, since it is a metal in at least one other that was tried.", "The structure's symmetry forbids piezoelectricity.", "A comparison in PBEsol, on the crystal relaxed again, gave no result. In PBEsol the least direct gap is only 0.22 eV, which is too small for the response to a field to be converged. That relaxation, and any run in PBEsol with phonons or Berry phases, count in this record's times, but not in its values.", "The remaining notes are on the crystal's structure and ground state.", "Where a spin is spread over several atoms, as here, the gap in r²SCAN was typically about half of HSE06's in our tests."]}, "run_times": {"this_property": ["r²SCAN finite-difference Γ-point phonons with their ground state (16 atoms, 120 k-points, spin-polarised): 28 min on 16 vCPUs (AMD EPYC).", "r²SCAN single point with Berry-phase polarisation, 25 runs (16 atoms, 150 k-points, spin-polarised): 69 s to 2.8 min each on 16 vCPUs (AMD EPYC), summing to 57 min.", "HSE06 single point (16 atoms, 3×3×3 k-mesh, spin-polarised): 2.8 min on 16 vCPUs (AMD EPYC).", "HSE06 DFPT permittivity and Born charges with their ground state (16 atoms, 3×3×3 k-mesh, 4×4×4 k-mesh for the field's response in a reduced basis, 2×2×2 k-mesh for the exact exchange in that response, spin-polarised): 45 min on 32 vCPUs (AMD EPYC).", "PBEsol single point (16 atoms, 36 k-points, spin-polarised): 29 s on 4 vCPUs (Intel Xeon).", "PBEsol single point (16 atoms, 140 k-points, spin-polarised): 28 s on 16 vCPUs (Intel Xeon).", "PBEsol relaxation (16 atoms, 60 k-points, spin-polarised, 7 steps): 34 s on 16 vCPUs (AMD EPYC).", "PBEsol single point with band energies, 3 runs (16 atoms, 140 k-points, spin-polarised): from 19 s (bands at 45 k-points) to 63 s (bands at 240 k-points) on 16 vCPUs, summing to 1.7 min.", "Together these used 48 vCPU-hours."]}}